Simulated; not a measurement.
{"formula": "YAuO3", "space_group": "Pbcm", "property": "Seebeck coefficient against doping and temperature", "of": {"carriers": "electrons"}, "method": {"name": "Boltzmann equation at a constant relaxation time, on HSE06's bands with spin–orbit coupling, as our own script fitted them to its levels and r²SCAN's", "program": "The DFT code and BoltzTraP2 26.3.1", "known_error": "In our only tests with gaps over 1 eV in r²SCAN, on three oxides and TiCoSb, whose gaps reach 2.2 eV, it fell short of all 14 measured coefficients, typically by a third. Our checks add no k-points between the lines that a note describes, so a value can occasionally be off by several times what they show, above all where many bands cross near an edge, as in a supercell."}, "notes": ["Each mass is that of one parabolic band with as many electrons and the same conductivity or Seebeck coefficient.", "While one sign of carrier conducts, the coefficient depends on how the relaxation time changes with energy, and not on its length. The second set of values has scattering in proportion to the density of states, which in doped crystals missed measurements by more, nearly always falling short, and sometimes had the wrong sign.", "Doping only moves the Fermi level in the static crystal's bands, which is crude at 10²¹ per cm³. Phonon drag and polarons are left out, and whether the crystal can be so doped or so heated isn't calculated.", "The remaining notes are on the crystal's structure and ground state.", "In our tests on compounds of Rh, Ir, Pd, Pt or Au with oxygen or a halogen, the gap in r²SCAN was typically 30 to 50% narrower than HSE06's, which may itself be too wide."], "caution": "Some of these results are doubtful; see the notes after them.", "values": {"net_doping_per_cm3": [1e+18, 1e+19, 1e+20, 1e+21], "seebeck_coefficient_microvolt_per_K": {"300 K": [-733, -535, -336, -142], "600 K": [-791, -592, -394, -196], "900 K": [-824, -626, -427, -229]}, "seebeck_coefficient_with_scattering_by_density_of_states_microvolt_per_K": {"300 K": [-731, -533, -335, -147], "600 K": [-793, -595, -396, -198], "900 K": [-823, -624, -426, -226]}, "seebeck_coefficient_by_axis_microvolt_per_K": {"a": {"300 K": [-717, -518, -319, -115], "600 K": [-762, -563, -365, -165], "900 K": [-797, -599, -401, -204]}, "b": {"300 K": [-718, -519, -320, -119], "600 K": [null, null, null, null], "900 K": [null, null, null, null]}, "c": {"300 K": [-735, -536, -338, -145], "600 K": [-792, -594, -396, -198], "900 K": [-825, -626, -428, -229]}}, "conductivity_over_relaxation_time_1e18_per_ohm_m_s": {"300 K": [0.011, 0.11, 1.1, 10], "600 K": [0.0096, 0.096, 0.96, 9.2], "900 K": [0.0087, 0.087, 0.87, 8.4]}, "conductivity_over_relaxation_time_by_axis_1e18_per_ohm_m_s": {"a": {"300 K": [0.002, 0.02, 0.2, 1.7], "600 K": [0.0015, 0.015, 0.14, 1.3], "900 K": [0.0012, 0.012, 0.11, 1.1]}, "b": {"300 K": [0.00084, 0.0084, 0.083, 0.73], "600 K": [null, null, null, null], "900 K": [null, null, null, null]}, "c": {"300 K": [0.03, 0.3, 2.9, 28], "600 K": [0.027, 0.27, 2.7, 26], "900 K": [0.024, 0.24, 2.4, 24]}}, "fermi_level_above_the_conduction_band_bottom_eV": {"300 K": [-0.17, -0.11, -0.05, 0.03], "600 K": [-0.38, -0.26, -0.14, 0.0], "900 K": [-0.6, -0.42, -0.24, -0.05]}, "conductivity_mass_in_electron_masses": {"300 K": [2.6, 2.6, 2.6, 2.8], "600 K": [2.9, 2.9, 2.9, 3.0], "900 K": [3.2, 3.2, 3.2, 3.3]}, "seebeck_mass_in_electron_masses": {"300 K": [6.4, 6.4, 6.3, 5.7], "600 K": [5.0, 5.0, 5.0, 4.6], "900 K": [4.3, 4.3, 4.3, 4.1]}, "highest_power_factor_over_relaxation_time_1e10_W_per_m_K2_s": {"300 K": 21, "600 K": 36, "900 K": 44}, "doping_at_that_power_factor_per_cm3": {"300 K": 7e+20, "600 K": 1e+21, "900 K": 1e+21}, "seebeck_coefficient_at_that_power_factor_microvolt_per_K": {"300 K": -173, "600 K": -196, "900 K": -229}, "gap_of_these_bands_eV": 3.74}, "structure": {"cell": {"a": 3.788, "b": 12.748, "c": 5.537}, "sites": [["Y", "4d", 0.2372, 0.0765, 0.25], ["Au", "4d", 0.4426, 0.8305, 0.25], ["O", "4c", 0.2939, 0.25, 0], ["O", "8e", 0.2443, 0.5758, 0.0003]], "relaxed_in": "r²SCAN", "starting_structure": "a calculated one from the Alexandria database"}, "ground_state": {"method": "r²SCAN", "program": "dft", "energy_above_hull_meV_per_atom": 0, "magnetic_order": "none"}, "notes_on_the_results": {"notes": ["The bands are r²SCAN's, corrected by a fit to HSE06's own levels at 38 k-points. Near the edges the fit misses a point that is left out of it by about 4 meV, on average.", "The bands have a gap of 3.74 eV, against a gap of 2.47 eV in r²SCAN with spin–orbit coupling.", "The sums count the calculated bands' states within 1.2 eV of the band edges, with BoltzTraP2's limit on the Fermi function's argument (fd._FD_XMAX) set to 60. For the second set, our script finds the mean squared velocity at each energy in bins of 0.005 meV, on up to eight randomly shifted k-meshes.", "BoltzTraP2 interpolated the bands from 953 k-points that symmetry leaves distinct, and misses further points near the edges by about 2 meV. The crystal's lattice planes lie up to 12.7 Å apart, so each k-point near a band edge was put on a line of 16 across the zone, at right angles to those planes. As a check, the sums were repeated with lines of half as many, and with a Fourier series that is smoother from one line to the next, each time with other random shifts. That changes the given tables of Seebeck coefficients and conductivities by 5% or less, with a coefficient's size taken as at least 86 μV/K and at most 500. Any that it changes by over 5%, or doesn't give, is null, as is an axis's coefficient wherever its conductivity is. So is any mass or power factor that rests on one, or itself changes by over 10%, or whose best doping isn't settled.", "The values without an axis are for grains of all orientations side by side. It can conduct under 5% as well along a and along b as it does at best, so the coefficient there is of little use.", "The highest power factor is sought among the dopings of 10¹⁷ to 10²¹ per cm³ that give the coefficient the carriers' own sign, and leave the Fermi level within 0.5 eV of the gap. At 600 and 900 K it is still rising at one of those limits."]}, "run_times": {"this_property": ["r²SCAN+SOC single point with band energies, 10 runs (20 atoms, 32 k-points): from 8 s (bands at 4 k-points) to 61 s (bands at 36 k-points) on 16 vCPUs, summing to 4.3 min.", "Gaussian-process model of a hybrid's correction to the bands, 3 runs: 2 to 3 s each on 4 vCPUs (AMD EPYC), summing to 7 s.", "HSE06+SOC single point with band energies, 4 runs (20 atoms, 18 k-points, light settings): from 49 s (bands at 6 k-points) to 2.4 min (bands at 9 k-points) on 32 vCPUs, summing to 6.5 min.", "r²SCAN+SOC single point with band energies, 9 runs (20 atoms, 32 k-points): from 70 s to 2.2 min (both of those: bands at 74 k-points) on 16 vCPUs (Intel Xeon), summing to 14 min.", "BoltzTraP2, band interpolation and Boltzmann transport, 3 runs (20 atoms, 17 bands): from 59 s (953 irreducible k-points) to 73 s (515 irreducible k-points) on 4 vCPUs (Intel Xeon), summing to 3.2 min.", "Together these used 8.6 vCPU-hours."]}}